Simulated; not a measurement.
{"formula": "KBi2CuS4", "space_group": "Cmc2_1", "property": "lattice thermal conductivity", "of": {"temperature_K": 600}, "method": {"name": "the phonons' Boltzmann equation with three-phonon, four-phonon and isotope scattering, and wave-like tunnelling between branches, on forces from r²SCAN", "program": "The DFT code, phono3py 4.13 and FourPhonon 1.3, with our own scripts for the force constants", "known_error": "In our tests near 300 K, some in PBEsol, crystals that were too anharmonic for this method or had imaginary modes came out at 0.3 to 4 times the measured value."}, "notes": ["An element's sites are numbered in the order in which the structure lists them.", "Wavevectors q are in the reciprocal axes of the conventional cell.", "The vibrations are calculated without spin–orbit coupling, which can shift them with such heavy atoms.", "The remaining notes are on the crystal's structure and ground state.", "The ground state's two gaps alone don't show whether spin–orbit coupling has inverted the bands.", "r²SCAN puts Cu's and Ag's filled d levels too high, so such a compound's gap is typically 0.6 to 1.1 eV too narrow, and can close.", "With spin–orbit coupling a gap in r²SCAN is usually too narrow, unless the bands are inverted, so it needn't be nearer the real one than the gap without."], "caution": "Some of these results are doubtful; see the notes after them.", "structure": {"cell": {"a": 4.022, "b": 13.821, "c": 14.33}, "sites": [["K", "4a", 0, 0.1112, 0], ["Bi", "4a", 0, 0.3493, 0.2098], ["Bi", "4a", 0, 0.3817, 0.827], ["Cu", "4a", 0, 0.1486, 0.5262], ["S", "4a", 0, 0.0158, 0.78], ["S", "4a", 0, 0.2546, 0.373], ["S", "4a", 0, 0.2671, 0.6431], ["S", "4a", 0, 0.4289, 0.0065]], "relaxed_in": "r²SCAN", "starting_structure": "a measured one from the Crystallography Open Database"}, "values": {"conductivity_W_per_m_K": null}, "ground_state": {"method": "r²SCAN", "program": "dft", "energy_above_hull_meV_per_atom": 1, "magnetic_order": "none"}, "notes_on_the_results": {"notes": ["The conductivity isn't settled, since in displacements as large as thermal motion's at 600 K the cubic forces are 33.8% of the harmonic ones, and we trust force constants of the lattice at rest only up to 30%. The fitted force constants give no imaginary phonon.", "Its phonons' widths are on average 27.1% of their frequencies, counting none as over 100%, where we trust this perturbation theory only up to 8%. Without four-phonon scattering, whose calculated rates are unsure once they are so high, the mean width would be 14.0%. The solution itself came to 0.54 W/(m K), as a mean over directions. That and the figures below may be far off, and count as no values. In our tests, crystals that were too anharmonic mostly came out at 0.4 to 0.9 times their measured conductivities, but CuI at 4 times. The force constants were fitted to the forces in 86 randomly displaced supercells, with Born charges found by perturbation theory with r²SCAN.", "By direction, the solution came to 0.82 W/(m K) along a, 0.44 along b and 0.38 along c.", "The heat capacity is 1.64 MJ/(m³ K). In displacements as large as classical thermal motion's, the cubic forces are 34% of the harmonic ones. The strongest bonds set that figure, which says little of a loosely held atom. Over all the modes, most of which carry little heat, the phonons' widths are on average 27.1% of their frequencies, and would be 14.0% without four-phonon scattering. Four-phonon collisions make 35% of the scattering of those that carry the heat.", "Half of the heat is carried by phonons below 32 cm⁻¹, and nine tenths below 156, in a spectrum that reaches 298. Half is carried by free paths of over 1.7 nm, in modes that hold 1.2% of the heat capacity. Half is carried by phonons that are faster than 1.7 km/s, and half by those that live longer than 1.1 ps. These medians follow whichever modes still carry the heat, so more scattering can raise them. Those figures are of the mean over directions. In the worst one, half of the heat is carried by modes that hold 0.19% of the heat capacity, and the carriers' velocities have a median component that way of 1.1 km/s, and their lifetimes a median of 2.7 ps. In the best, those are 1.6%, 1.7 km/s and 0.61 ps.", "By frequency, in steps of 25 cm⁻¹ from zero, the shares of the heat are 40, 21, 8, 4, 9, 6, 5, 2 and 2%, with 3% above 225. By branch, counted from the lowest at each wavevector, the first 6 carry 20, 21, 12, 3, 4 and 1%, and the other 42 together 40%.", "These are the 8 modes with the largest shares of the heat on this mesh of 750 wavevectors, each with its number of equivalent wavevectors, its frequency, speed and lifetime, and their joint share: branch 3 at q = (1/15, 0, 0), ×2, 23 cm⁻¹, 3.8 km/s, 5.0 ps, 2.6%; branch 2 at q = (1/15, 0, 0), ×2, 14 cm⁻¹, 2.5 km/s, 11 ps, 2.4%; branch 1 at q = (0, 0, 1/5), ×2, 8 cm⁻¹, 1.6 km/s, 30 ps, 2.3%; branch 2 at q = (1/15, 1/5, 0), ×4, 15 cm⁻¹, 2.0 km/s, 10 ps, 2.2%; branch 1 at q = (1/15, 0, 0), ×2, 9 cm⁻¹, 2.0 km/s, 14 ps, 2.0%; branch 3 at q = (1/15, 0, 1/5), ×4, 25 cm⁻¹, 3.5 km/s, 2.9 ps, 2.0%; branch 2 at q = (1/15, 0, 1/5), ×4, 16 cm⁻¹, 2.3 km/s, 6.9 ps, 2.0%; branch 1 at q = (1/15, 1/5, 0), ×4, 12 cm⁻¹, 1.8 km/s, 9.9 ps, 1.8%. The modes nearest Γ also stand for the longer waves that the mesh misses, so their shares, and those of the lowest frequencies, depend on the mesh. The four-phonon rates are sampled at random, so the lifetime and share of a mode that is scattered mostly that way can be far off.", "It would be 24% higher without four-phonon scattering, the same with one isotope of each element, and the same by relaxation times, which treat every collision as resisting the flow. Tunnelling between modes gives 69% of it, or 0.38 W/(m K), which is left out of the shares of the heat above. Our own correction for the longest sound waves, which phono3py's mesh samples poorly, gives 4% of the conductivity. In grains of 100 nm, whose walls scatter every phonon, it is 0.53 W/(m K), or 98% as much. That includes 0.38 W/(m K) of tunnelling, which was calculated again with the walls' scattering added to the modes' widths. Of the heat in those grains, tunnelling aside, half is carried below 36 cm⁻¹ and nine tenths below 158, and the lowest three branches carry 49%. With tunnelling, the conductivity within such a grain is 0.80 W/(m K) along a, 0.43 along b and 0.37 along c. Tunnelling isn't calculated again for the mean values without four-phonon scattering and with one isotope of each element, but is held at 0.38 W/(m K).", "By the fitted force constants, the lowest optical mode at Γ is 25 cm⁻¹, moving the atoms mostly along a, with 90% of its kinetic energy on Bi (46% on Bi1 and 43% on Bi2); and the lowest mode of the waves that double the cell, at q = (0, 0, 1/2), is 18 cm⁻¹, moving the atoms mostly along a, with 76% of its kinetic energy on Bi (39% on Bi1 and 37% on Bi2) and 14% on S. Under 40 cm⁻¹ the fit can be off by tens of cm⁻¹, and can hide a weak instability. A mode can be low because its atoms are heavy, so these shares needn't show which atom is held most loosely.", "At 600 K its phonons are strongly damped. Heat then also shifts their frequencies, which is left out, and can change the value by a third or more.", "A separate calculation of its harmonic spectrum, by frozen waves, found no imaginary mode at its own wavevectors."]}, "run_times": {"this_property": ["Drawing of randomly displaced supercells: 1 s on 4 vCPUs (Intel Xeon).", "r²SCAN single point, 88 runs: from 8 s (80 atoms, 2 k-points) to 1.8 min (80 atoms, 16 k-points) on 16 vCPUs, summing to 38 min.", "r²SCAN single point, 2 runs (48 atoms, 4 k-points): 31 s each on 4 vCPUs (Intel Xeon).", "r²SCAN DFPT permittivity and Born charges with their ground state (16 atoms, 80 k-points, 363-point k-mesh for the density and further k-points of its own for the field's response): 3.3 min on 16 vCPUs (Intel Xeon).", "phono3py and FourPhonon, phonon Boltzmann transport with three-phonon scattering and randomly sampled four-phonon processes, after a fit of force constants to given forces (16 atoms, 750 three-phonon q-points): 7.9 min on 16 vCPUs (Intel Xeon).", "Together these used 13 vCPU-hours."]}}